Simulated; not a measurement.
{"formula": "PtSi4P4", "space_group": "P1", "property": "elastic stiffness", "method": {"name": "r²SCAN, from the stresses under strains of about 1% with the atoms relaxed, at 0 K", "program": "dft", "known_error": "In our tests of r²SCAN on semiconductors and insulators without moments, the bulk modulus was typically 6% from the measured one (167 crystals), and the shear modulus 4%, mostly too high (57). The strained cells have tetrahedra with Blöchl's correction."}, "notes": ["The constants are the independent ones, in Voigt's notation, with x along a and y in the plane of a and b.", "The first three moduli are a polycrystal's, as Hill's means of Reuss's and Voigt's bounds, and they give the sound speeds and the Debye temperature. The hydrostatic bulk modulus is a single crystal's, in the limit of zero pressure. The minimum conductivity is Cahill's estimate of what vibrations alone would carry in the same solid fully disordered, at high temperature, and isn't the crystal's.", "An elastically stable crystal can still have unstable vibrations.", "The values leave out spin–orbit coupling."], "caution": "The crystal's structure or ground state is in some doubt; see the notes after the results.", "values": {"bulk_modulus_GPa": 107, "shear_modulus_GPa": 67.8, "young_modulus_GPa": 168, "poisson_ratio": 0.24, "elastically_stable": true, "elastic_constants_GPa": {"C11": 170, "C12": 64.5, "C13": 81.4, "C22": 231, "C23": 53.4, "C33": 179, "C44": 67.6, "C55": 87.8, "C66": 80.3, "C14": -7.3, "C15": 14.4, "C16": 1.2, "C24": 31.6, "C25": -12.2, "C26": -16.7, "C34": -4.2, "C35": 30.4, "C36": 8.4, "C45": 2.4, "C46": -1.9, "C56": -4.9}, "density_g_per_cm3": 4.44, "hydrostatic_bulk_modulus_GPa": 106, "bulk_modulus_bounds_GPa": [106, 109], "shear_modulus_bounds_GPa": [63.1, 72.5], "universal_anisotropy_index": 0.77, "bulk_over_shear_modulus": 1.58, "young_moduli_along_x_y_z_GPa": [123, 174, 127], "linear_compressibilities_along_x_y_z_per_TPa": [3.28, 2.61, 3.54], "longitudinal_sound_speed_km_per_s": 6.67, "transverse_sound_speed_km_per_s": 3.91, "mean_sound_speed_km_per_s": 4.33, "debye_temperature_K": 493, "minimum_lattice_thermal_conductivity_W_per_m_K": 1.2}, "structure": {"cell": {"a": 5.107, "b": 5.941, "c": 6.143, "alpha": 88.74, "beta": 72.29, "gamma": 66.12}, "sites": [["Pt", "1a", 0, 0, 0], ["Si", "1a", 0.2835, 0.3733, 0.386], ["Si", "1a", 0.4351, 0.6349, 0.8304], ["Si", "1a", 0.7073, 0.7799, 0.205], ["Si", "1a", 0.893, 0.0128, 0.6519], ["P", "1a", 0.2026, 0.0402, 0.3008], ["P", "1a", 0.4146, 0.2989, 0.7029], ["P", "1a", 0.6495, 0.4325, 0.0975], ["P", "1a", 0.8164, 0.687, 0.5401]], "relaxed_in": "r²SCAN", "starting_structure": "a calculated one from the Alexandria database"}, "ground_state": {"method": "r²SCAN", "program": "dft", "energy_above_hull_meV_per_atom": 79, "magnetic_order": "none"}, "notes_on_the_results": {"notes": ["The remaining notes are on the crystal's structure and ground state.", "In r²SCAN, a gap as narrow as this crystal's is often half the real one, or less."]}, "run_times": {"this_property": ["r²SCAN relaxation in a fixed cell for the elastic constants, 12 runs (9 atoms, 1,716 k-points): from 39 s (4 steps) to 68 s (5 steps) on 16 vCPUs (AMD EPYC), summing to 11 min."]}}